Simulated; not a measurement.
{"property": "hyperfine couplings of a paramagnetic defect, as ESR and ENDOR would see them", "host": "rutile SnO₂", "formula": "SnO2", "defect": "Ga on a site of Sn next to Sb on a site of Sn", "symbol": "Ga_Sn–Sb_Sn", "charge": 1, "spin_S": "1/2", "method": "Every coupling is calculated by DFT, and not measured, in the plane-wave PAW program VASP 6.6.1 (a patched build), with the tensors as in Szász, Hornos, Marsman and Gali (Phys. Rev. B 88, 075202). Each is under its method's name: the screened hybrid HSE06; DD-PBE0, an unscreened hybrid with a share of 1/ε∞ = 0.243 of exact exchange (with ε∞ from r²SCAN in our DFT code); the meta-GGA r²SCAN; or the GGA PBEsol. With less exact exchange a trapped carrier tends to spread further. The cell has 120 sites, on r²SCAN's lattice from our DFT code, with the Γ point alone, a cutoff of 405 eV and the PAW files Ga_d_GW, O, Sb_d_GW and Sn_d_GW. The starting structure and the spin came from an earlier search over sites, shapes and spins, in r²SCAN and HSE06 in our DFT code. HSE06 relaxed it at that spin, aiming at forces under 0.05 eV/Å. Each method was then made self-consistent at that one structure and spin, from HSE06's orbitals. The contact term includes VASP's perturbative term for the core's polarisation at O, which VASP finds with a GGA's potential in every method. It leaves out the frozen core's polarisation at Ga, Sb and Sn. The calculation is scalar-relativistic, with no spin–orbit coupling, and so has no g shift and no orbital term. It has no vibrations either. Nuclear spins, moments and abundances are from EasySpin's table, after Stone (IAEA INDC(NDS)-0658 and 0650).", "lab_check": "For nuclei other than transition-metal guests' own, the method passed its check against 73 measured couplings of 45 centres: HSE06's median error in a coupling's size was 7%, with 65 within 30%. DD-PBE0's was 7%, r²SCAN's 10% and PBEsol's 19%. HSE06's median error in 16 measured quadrupole couplings' sizes was 8%, and 58 of 71 centres had the point group of their source's model. Signs weren't checked, and many of the measured values were read from abstracts or from others' tables. Another 8 measured centres have no finished calculation.", "known_error": "In tests in HSE06 on a few centres, the largest coupling of the atom with the most spin changed by up to 7% in a cell twice as large (5 centres, in SiC, AlN, Si₃N₄ and HfO₂), by up to 3% with a higher cutoff and finer grids (9 centres), and by under 1% when relaxed further (10). In the first two of those tests, weaker couplings changed by up to 11% and 6%. All of those were at the Γ point. For five more centres in smaller cells of InGaZnO₄, In₂O₃ and ZnO, three of them at a mean-value point, the higher cutoff and finer grids changed none by over 4%. In narrower gaps the spin reaches further, and the errors are larger: for Se⁺ in Si, in PBEsol, 512 sites on a mesh changed the nearest Si's coupling by about 20%, and a weaker one by over a factor of two. Each PAW file was tested on a few small radicals or free ions, against all-electron X2C in PySCF in the same functional, with the coupling's operator by our own code. Each isotope below has VASP's error in a for the worst test with s-like spin, and for the worst with pure p or d spin, whose a comes from polarisation alone, where there was such a test. Those errors are percentages of the all-electron HSE06 value, and a positive one lies on the side away from zero. With p or d spin, much of r²SCAN's and PBEsol's difference from HSE06 in a is this error in the core's treatment, so b and the atoms' spins compare the functionals more fairly. The field gradients weren't tested in that way. Quadrupole couplings of B, Zn, Ga, Ge and In may be somewhat off. Searching 61 defects again, with three times the random moves, found a lower state at 7 of their 183 stable charges (4%).", "definitions": "Couplings are for H = S·A·I, with the state's whole spin S, and include the sign of the isotope's magnetic moment. The isotropic part a is the contact term. The axial part b is half of the dipolar principal value of largest size, so an axial tensor has a + 2b along its axis and a − b across it. At g = 2, 28.0 MHz splits a line by 1 mT. Vzz is the electric field gradient's principal value of largest size, and η is |Vxx − Vyy|/|Vzz|. In the methods other than HSE06, b and Vzz are from the principal values whose axes lie nearest to HSE06's. An atom's spin is the net spin, in electrons, of all the space that is nearer to it than to any other atom, so a vacancy's is shared among its neighbours. The parts by angular momentum are those within its PAW sphere, which misses much of a diffuse orbital and can take in some of a neighbour's. Places are in Å from the defect's middle. They and the axes are in the Cartesian frame of the primitive cell below. A small v is a vacancy.", "structure_in_HSE06": {"in_words": "One Ga lies on a 6-fold site of Sn, with 6 O at 1.96 to 2.16 Å. One Sb lies on a 6-fold site of Sn, with 6 O at 1.97 to 2.01 Å. Those two atoms are 3.10 Å apart.", "atoms_as_element_x_y_z_spin": ["Ga 0.05 -0.05 -1.55 -0.01", "Sb -0.05 0.05 1.55 0.00", "O 0.87 -0.87 0.04 0.00", "O -0.93 0.93 0.01 0.00", "O 0.86 -0.86 -3.17 0.00", "O -1.45 -1.34 -1.63 0.02", "O 1.33 1.46 -1.63 0.02", "O 1.36 1.47 1.58 0.00", "O -1.46 -1.36 1.59 0.00", "O -0.95 0.96 3.11 0.00", "O 0.85 -0.85 3.11 0.00", "O -0.98 0.98 -3.15 0.90"]}, "spin_on_all_atoms_by_element": {"HSE06": {"Ga": -0.01, "O": 1.02, "Sb": 0.0, "Sn": -0.01}, "DD-PBE0": {"Ga": -0.01, "O": 1.02, "Sb": 0.0, "Sn": -0.01}, "r²SCAN": {"Ga": -0.01, "O": 1.03, "Sb": 0.0, "Sn": -0.02}, "PBEsol": {"Ga": -0.01, "O": 1.03, "Sb": 0.0, "Sn": -0.03}}, "isotopes": {"⁶⁹Ga": {"I": "3/2", "γ/2π_MHz/T": 10.248, "Q_barn": 0.171, "natural_abundance_percent": 60.108, "tests_on_radicals": {"with s-like spin": {"all_electron_a_in_HSE06_MHz": 1783, "VASP's_error_percent": {"HSE06": -1, "r²SCAN": -3, "PBEsol": 0}}, "with pure p spin": {"all_electron_a_in_HSE06_MHz": -310, "VASP's_error_percent": {"HSE06": 22, "r²SCAN": 31, "PBEsol": 5}}, "VASP's_error_in_b_in_HSE06_percent": -2}}, "¹²¹Sb": {"I": "5/2", "γ/2π_MHz/T": 10.255, "Q_barn": -0.543, "natural_abundance_percent": 57.21, "tests_on_radicals": {"with s-like spin": {"all_electron_a_in_HSE06_MHz": 2781, "VASP's_error_percent": {"HSE06": 3, "r²SCAN": -2, "PBEsol": 7}}, "with pure p spin": {"all_electron_a_in_HSE06_MHz": -213, "VASP's_error_percent": {"HSE06": 0, "r²SCAN": 128, "PBEsol": -37}}, "VASP's_error_in_b_in_HSE06_percent": 0}}, "¹⁷O": {"I": "5/2", "γ/2π_MHz/T": -5.774, "Q_barn": -0.0256, "natural_abundance_percent": 0.038, "tests_on_radicals": {"with s-like spin": {"all_electron_a_in_HSE06_MHz": -275, "VASP's_error_percent": {"HSE06": 3, "r²SCAN": 15, "PBEsol": 6}}, "with pure p spin": {"all_electron_a_in_HSE06_MHz": -58.8, "VASP's_error_percent": {"HSE06": 5, "r²SCAN": 69, "PBEsol": 19}}, "VASP's_error_in_b_in_HSE06_percent": 2}}, "¹¹⁹Sn": {"I": "1/2", "γ/2π_MHz/T": -15.966, "natural_abundance_percent": 8.59, "tests_on_radicals": {"with s-like spin": {"all_electron_a_in_HSE06_MHz": -4108, "VASP's_error_percent": {"HSE06": -2, "r²SCAN": -3, "PBEsol": 4}}, "with pure p spin": {"all_electron_a_in_HSE06_MHz": -1134, "VASP's_error_percent": {"HSE06": -9, "r²SCAN": -22, "PBEsol": 8}}, "VASP's_error_in_b_in_HSE06_percent": 0}}}, "about_the_shells": "No symmetry was imposed on the runs. The approximate point group has those of the crystal's operations that keep the nearby atoms within 0.07 Å (0.2 Å in a flexible network, if its bonds match), and the main spins and their couplings within 15%, in HSE06 or on a mesh if one was run. Spins and tensors are averaged over it, since the supercell and its k-point often have less symmetry than the defect. Where they split like nuclei by more than that, the group found is too low. A shell is the nuclei of one element that lie about as far from the defect's middle and whose principal values match within about 5% of the largest, by symmetry or by chance. Its values are their mean, and its place, neighbours and axis are those of one of them. Only the defect's own atoms, those with the most spin and the most strongly coupled are given, and none that lies nearly as close to the defect's image in the next cell. The values are for one frozen structure, whose spin can be gathered on fewer atoms than ESR finds. A real centre that hops or tunnels between like distortions shows their average, and one on another of the host's sites may differ.", "approximate_point_group": "Cs", "shells": [{"nucleus": "⁶⁹Ga", "count": 1, "role": "the defect's own", "place_Å": "0.05 -0.05 -1.55", "from_the_nearest_atom_with_the_most_spin_Å": 2.16, "neighbours": "6 O at 1.96 to 2.16 Å", "spin_on_each_atom": {"HSE06": -0.007, "DD-PBE0": -0.007, "r²SCAN": -0.008, "PBEsol": -0.006}, "spin_in_its_sphere_in_HSE06": {"s": -0.002, "p": -0.004, "d": -0.001}, "isotropic_a_MHz": {"HSE06": -32.0, "DD-PBE0": -31.8, "r²SCAN": -37.5, "PBEsol": -38.8}, "axial_b_MHz": {"HSE06": 0.66, "DD-PBE0": 0.66, "r²SCAN": 0.73, "PBEsol": 0.43}, "principal_values_in_HSE06_MHz": [-33.2, -32.1, -30.7], "quadrupole_coupling_eQVzz/h_MHz": {"HSE06": 21.4, "DD-PBE0": 21.4, "r²SCAN": 19.3, "PBEsol": 17.6}, "η_in_HSE06": 0.23}, {"nucleus": "¹²¹Sb", "count": 1, "role": "the defect's own", "place_Å": "-0.05 0.05 1.55", "from_the_nearest_atom_with_the_most_spin_Å": 4.88, "neighbours": "6 O at 1.97 to 2.01 Å", "spin_on_each_atom": {"HSE06": 0.0, "DD-PBE0": 0.0, "r²SCAN": 0.0, "PBEsol": 0.0}, "isotropic_a_MHz": {"HSE06": -0.71, "DD-PBE0": -0.66, "r²SCAN": -3.39, "PBEsol": -6.56}, "axial_b_MHz": {"HSE06": 0.16, "DD-PBE0": 0.16, "r²SCAN": 0.15, "PBEsol": 0.13}, "principal_values_in_HSE06_MHz": [-0.97, -0.78, -0.38], "axis_of_b_in_HSE06": "0.01 -0.01 1.00", "quadrupole_coupling_eQVzz/h_MHz": {"HSE06": 74.1, "DD-PBE0": 73.7, "r²SCAN": 64.0, "PBEsol": 62.5}, "η_in_HSE06": 0.47}, {"nucleus": "¹⁷O", "count": 1, "role": "the one with the most spin in HSE06", "place_Å": "-0.98 0.98 -3.15", "neighbours": "1 Ga at 2.16 Å and 2 Sn at 2.18 to 2.21 Å", "spin_on_each_atom": {"HSE06": 0.901, "DD-PBE0": 0.899, "r²SCAN": 0.705, "PBEsol": 0.46}, "spin_in_its_sphere_in_HSE06": {"s": 0.013, "p": 0.716}, "isotropic_a_MHz": {"HSE06": -53.0, "DD-PBE0": -52.5, "r²SCAN": -83.9, "PBEsol": -17.8}, "core's_part_of_a_in_HSE06_MHz": 114, "axial_b_MHz": {"HSE06": -132, "DD-PBE0": -131, "r²SCAN": -105, "PBEsol": -65.6}, "principal_values_in_HSE06_MHz": [-316, 79.0, 78.2], "axis_of_b_in_HSE06": "0.71 0.71 0.00", "quadrupole_coupling_eQVzz/h_MHz": {"HSE06": -13.3, "DD-PBE0": -13.3, "r²SCAN": -8.99, "PBEsol": -2.87}, "η_in_HSE06": 0.16}, {"nucleus": "¹¹⁹Sn", "count": 1, "place_Å": "-2.51 2.52 -3.21", "from_the_nearest_atom_with_the_most_spin_Å": 2.18, "neighbours": "6 O at 2.00 to 2.18 Å", "spin_on_each_atom": {"HSE06": -0.006, "DD-PBE0": -0.006, "r²SCAN": -0.007, "PBEsol": -0.005}, "spin_in_its_sphere_in_HSE06": {"s": -0.003, "p": -0.006, "d": -0.003, "f": 0.001}, "isotropic_a_MHz": {"HSE06": 112, "DD-PBE0": 112, "r²SCAN": 126, "PBEsol": 130}, "axial_b_MHz": {"HSE06": 4.89, "DD-PBE0": 4.82, "r²SCAN": 4.62, "PBEsol": 3.04}, "principal_values_in_HSE06_MHz": [122, 109, 105], "axis_of_b_in_HSE06": "-0.71 0.71 -0.01"}, {"nucleus": "¹¹⁹Sn", "count": 1, "place_Å": "0.03 -0.03 -4.84", "from_the_nearest_atom_with_the_most_spin_Å": 2.21, "neighbours": "6 O at 2.03 to 2.21 Å", "spin_on_each_atom": {"HSE06": -0.006, "DD-PBE0": -0.006, "r²SCAN": -0.007, "PBEsol": -0.005}, "spin_in_its_sphere_in_HSE06": {"s": -0.003, "p": -0.006, "d": -0.003, "f": 0.001}, "isotropic_a_MHz": {"HSE06": 96.5, "DD-PBE0": 96.6, "r²SCAN": 114, "PBEsol": 134}, "axial_b_MHz": {"HSE06": 5.93, "DD-PBE0": 5.86, "r²SCAN": 5.5, "PBEsol": 3.74}, "principal_values_in_HSE06_MHz": [108, 93.1, 87.9], "axis_of_b_in_HSE06": "-0.56 0.56 0.62"}, {"nucleus": "¹¹⁹Sn", "count": 2, "place_Å": "2.28 2.40 -0.05", "from_the_nearest_atom_with_the_most_spin_Å": 4.72, "neighbours": "6 O at 2.05 to 2.09 Å", "spin_on_each_atom": {"HSE06": 0.0, "DD-PBE0": 0.0, "r²SCAN": -0.001, "PBEsol": -0.001}, "spin_in_its_sphere_in_HSE06": {"d": 0.001}, "isotropic_a_MHz": {"HSE06": 18.8, "DD-PBE0": 18.5, "r²SCAN": 37.2, "PBEsol": 35.0}, "axial_b_MHz": {"HSE06": -1.07, "DD-PBE0": -1.08, "r²SCAN": -0.51, "PBEsol": -0.14}, "principal_values_in_HSE06_MHz": [19.9, 19.8, 16.6], "axis_of_b_in_HSE06": "0.52 0.50 0.69"}, {"nucleus": "¹¹⁹Sn", "count": 1, "place_Å": "2.31 -2.32 -3.21", "from_the_nearest_atom_with_the_most_spin_Å": 4.66, "neighbours": "6 O at 2.07 Å", "spin_on_each_atom": {"HSE06": -0.001, "DD-PBE0": -0.001, "r²SCAN": -0.001, "PBEsol": -0.001}, "isotropic_a_MHz": {"HSE06": 14.4, "DD-PBE0": 14.4, "r²SCAN": 24.8, "PBEsol": 32.4}, "axial_b_MHz": {"HSE06": 0.41, "DD-PBE0": 0.4, "r²SCAN": 0.54, "PBEsol": 0.48}, "principal_values_in_HSE06_MHz": [15.2, 14.0, 14.0], "axis_of_b_in_HSE06": "-0.71 0.71 0.03"}, {"nucleus": "¹⁷O", "count": 2, "place_Å": "1.33 1.46 -1.63", "from_the_nearest_atom_with_the_most_spin_Å": 2.8, "neighbours": "1 Ga at 1.99 Å and 2 Sn at 2.07 Å", "spin_on_each_atom": {"HSE06": 0.025, "DD-PBE0": 0.025, "r²SCAN": 0.049, "PBEsol": 0.056}, "spin_in_its_sphere_in_HSE06": {"s": 0.001, "p": 0.022}, "isotropic_a_MHz": {"HSE06": -3.38, "DD-PBE0": -3.3, "r²SCAN": -5.88, "PBEsol": -1.94}, "core's_part_of_a_in_HSE06_MHz": 3.72, "axial_b_MHz": {"HSE06": -4.72, "DD-PBE0": -4.76, "r²SCAN": -8.33, "PBEsol": -8.66}, "principal_values_in_HSE06_MHz": [-12.8, 1.39, 1.29], "axis_of_b_in_HSE06": "0.88 -0.17 0.44", "quadrupole_coupling_eQVzz/h_MHz": {"HSE06": 6.62, "DD-PBE0": 6.61, "r²SCAN": 5.83, "PBEsol": 5.71}, "η_in_HSE06": 0.09}], "agreement_between_methods": {"about": "Each is against HSE06. The overlap is 1 − Σ|s − s′|/Σ(|s| + |s′|) over all atoms, and is 1 where their spins are the same. The counts and the mean are over the shells above that have a principal value of 5 MHz or more in HSE06, and the mean is of the changes' sizes, in the principal value whose axis lies nearest to that of HSE06's largest. DD-PBE0 has nearly HSE06's share of exact exchange in this host, so their agreement is little test.", "DD-PBE0": {"overlap_of_the_atoms'_spins": 1.0, "shells_with_the_same_sign_of_a": "7 of 7", "same_strongest_shell": true, "mean_change_in_the_largest_principal_value_percent": 0}, "r²SCAN": {"overlap_of_the_atoms'_spins": 0.8, "shells_with_the_same_sign_of_a": "7 of 7", "same_strongest_shell": true, "mean_change_in_the_largest_principal_value_percent": 41}, "PBEsol": {"overlap_of_the_atoms'_spins": 0.57, "shells_with_the_same_sign_of_a": "7 of 7", "same_strongest_shell": true, "mean_change_in_the_largest_principal_value_percent": 52}}, "host_crystal": {"space_group": "P4_2/mnm", "primitive_cell_Å": ["0.0000 0.0000 3.2007", "4.7596 0.0000 0.0000", "0.0000 4.7596 0.0000"], "supercell_matrix": [[-2, 2, -1], [2, -1, -2], [-2, -2, 1]], "nearest_image_Å": 12.4}, "run_times": ["a rough start in PBEsol or PBEsol+U, an HSE06 relaxation, and the couplings in HSE06 and then in the three other methods, in VASP (120 atoms): 4,325 s on 16 vCPUs (AMD EPYC)."]}